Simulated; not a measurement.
{"material": "amorphous Al₉₄Zr₆ oxynitride with 12% N", "nominal_atomic_percent": {"Al": 38.47, "N": 7.09, "O": 51.98, "Zr": 2.46}, "how_its_cells_were_made": "The learned potential PET-MAD-S 1.6 cooled 6 melts of about 99 atoms (starting temperature 2900 to 3500 K) at 64 to 78 K/ps, with its pressure corrected to DFT's, to 45% of their starting temperature, and then to 300 K in a few ps. VASP, in r²SCAN+rVV10 without spin, then relaxed each glass's atoms and volume at 0 K. Springs kept the hot anions from pairing. So fast a quench leaves more disorder than a real glass has, and the composition may really crystallise or unmix.", "cell": "Number 2 of 6. One cell's values scatter about the glass's.", "atoms_in_the_cell": {"Al": 37, "N": 7, "O": 51, "Zr": 3}, "structure": {"method": "A learned potential's quench, last relaxed in r²SCAN+rVV10 by our DFT code.", "cubic_cell_side_angstrom": 10.235, "positions_angstrom": {"Al": [[8.06, 0.1, 7.8], [0.26, 1.73, 0.93], [8.4, 9.35, 0.33], [5.0, 4.43, 5.81], [0.46, 10.03, 8.98], [5.45, 3.49, 0.63], [7.62, 3.51, 5.24], [8.22, 3.48, 2.22], [2.49, 9.02, 0.96], [6.81, 2.52, 8.16], [7.36, 8.43, 2.52], [1.87, 7.42, 5.49], [3.48, 1.28, 6.0], [7.54, 8.91, 5.05], [6.38, 5.52, 3.1], [7.17, 5.51, 9.39], [0.01, 8.56, 3.18], [4.52, 9.11, 4.15], [0.75, 2.33, 5.31], [7.73, 5.87, 6.08], [9.89, 4.37, 0.15], [2.54, 4.01, 1.45], [8.81, 7.78, 7.62], [2.93, 3.84, 4.14], [3.55, 4.66, 8.69], [4.11, 7.13, 7.66], [5.14, 0.14, 1.24], [6.18, 8.42, 9.53], [10.13, 2.54, 8.13], [9.21, 6.38, 1.75], [0.46, 10.04, 5.89], [4.36, 6.39, 0.65], [5.38, 10.06, 7.14], [0.38, 4.95, 7.02], [8.97, 1.01, 3.74], [3.44, 6.48, 3.15], [0.54, 5.23, 3.76]], "N": [[1.9, 0.9, 5.15], [9.84, 9.56, 7.44], [6.57, 5.03, 4.87], [8.57, 9.48, 3.62], [7.89, 8.77, 8.91], [6.64, 9.36, 1.04], [3.94, 4.55, 0.39]], "O": [[3.52, 6.68, 9.26], [4.01, 9.65, 0.06], [5.96, 6.71, 10.04], [8.23, 7.54, 5.88], [6.53, 4.02, 2.01], [1.92, 5.08, 8.13], [6.5, 3.8, 9.39], [3.9, 5.24, 4.56], [0.14, 1.4, 2.72], [9.61, 1.21, 5.37], [5.27, 8.43, 7.92], [3.86, 2.95, 5.47], [4.65, 0.02, 5.46], [8.4, 5.44, 0.39], [7.57, 6.15, 7.82], [8.96, 4.55, 5.93], [1.14, 1.42, 8.76], [1.08, 5.82, 5.42], [6.15, 8.51, 3.98], [1.47, 9.29, 2.44], [3.67, 0.5, 7.59], [9.65, 0.33, 0.1], [2.04, 0.9, 0.88], [3.12, 2.78, 2.68], [1.47, 8.8, 9.71], [1.13, 3.34, 0.65], [4.13, 10.15, 2.74], [0.54, 5.95, 0.46], [0.68, 8.61, 4.94], [7.61, 6.69, 2.66], [4.59, 5.41, 7.3], [9.76, 4.14, 8.65], [3.27, 7.83, 4.33], [8.98, 2.79, 0.81], [9.13, 8.21, 1.44], [8.5, 1.85, 8.01], [3.82, 2.95, 8.47], [2.59, 7.69, 7.03], [7.08, 9.96, 6.35], [9.41, 4.68, 2.67], [1.15, 3.56, 4.21], [0.79, 3.16, 6.78], [3.13, 7.43, 1.48], [10.18, 6.66, 7.74], [4.99, 6.24, 2.37], [0.13, 6.84, 3.11], [7.98, 2.51, 3.75], [6.44, 3.11, 6.53], [6.24, 0.85, 8.37], [2.2, 5.2, 2.77], [4.97, 1.8, 0.63]], "Zr": [[2.22, 0.91, 3.0], [1.41, 6.8, 9.12], [3.3, 1.34, 9.38]]}}, "density": {"method": "The volume that VASP's r²SCAN+rVV10 gave after the learned potential's quench.", "known_error": "It was 4% from the measured density (root mean square) in 45 oxide glasses and dense films.", "g_per_cm3": 3.39}, "thermal_conductivity": {"method": "Calculated by the harmonic theory of Allen and Feldman, in r²SCAN+rVV10 without spin, by our plane-wave PAW DFT code. That relaxed the cell's atoms again at its volume, to 0.003 eV/Å, and found its force constants by perturbation theory, at 500 eV and Γ. They were interpolated to 4×4×4 wavevectors, with the long-ranged forces of the Born charges. A mode's diffusivity sums its couplings to the others by the heat flux, and we gave that sum's delta function a Gaussian's standard deviation of 1.6 meV, which is four spacings of the lower half of the modes. The modes have Bose–Einstein statistics, and the structure is frozen at every temperature. Anharmonicity, the long free paths of sound waves, any electrons' heat and a film's interfaces are left out.", "known_error": "It usually reads low, and it failed its check on films. For about 55 bulk oxide glasses at room temperature, it gave a median 0.8 of the measured value, and 0.65 to 1.1 for eight in ten. About a quarter of those were measured as diffusivities, which we multiplied by our own heat capacities. For 19 oxide and nitride films the median was 0.8 too, but that range was 0.5 to 1.6, and it predicted the changes between one laboratory's films no better than assuming none. In–Zn and In–Ga–Zn oxides read 0.45 to 0.75, and no oxide of Hf or Zr could be checked. Other temperatures are nearly unchecked, and the cold values can be much lower still, as Si₃N₄'s was at 100 K.", "cautions": ["Some of these results are doubtful; see the notes after them."], "at_300_k_w_per_m_k": 1.45, "along_x_y_and_z_at_300_k_w_per_m_k": [1.3, 1.55, 1.49], "by_temperature_w_per_m_k": {"100 K": 0.54, "150 K": 0.867, "200 K": 1.12, "250 K": 1.31, "300 K": 1.45, "400 K": 1.62, "500 K": 1.73, "600 K": 1.79}, "notes_on_the_results": {"cautions": ["In this cell, halving or doubling the Gaussian changes the value at 100 K by 12%."]}}, "dielectric_response": {"method": "Perturbation theory in r²SCAN+rVV10 by our DFT code, on a shifted 2×2×2 mesh, with the ions' part from the harmonic modes at Γ. One soft mode can dominate that part in a cell.", "known_error": "These weren't themselves checked against measurements. In 356 oxide cells both constants were a median 2% above those of a method in VASP, whose static constant erred by about 25% against measured oxides. That one was 1.6 to 1.8 times too high for five of nine films with much La or Zr, and only 0.4 to 0.6 of the four highest measured constants, those of Nb₂O₅, SrTa₂O₆, LaLuO₃ and a bismuth borate.", "electronic_dielectric_constant": 3.16, "static_dielectric_constant": 9.05, "mean_born_charges_e": {"Al": 2.75, "N": -2.23, "O": -1.96, "Zr": 4.63}}, "run_times": ["r²SCAN+rVV10 relaxation, perturbation theory with a field and Allen–Feldman sums in our DFT code (98 atoms): 334 s on 16 vCPUs (AMD EPYC)."]}